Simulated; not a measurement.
{"formula": "CaSe", "space_group": "P6_3/mmc", "property": "relaxed structure and formation energy", "method": {"name": "r²SCAN+rVV10", "program": "dft"}, "notes": ["A learned potential took the relaxation's first steps, and DFT finished it. No distortion of lower symmetry was looked for, except any that an order of spins or orbitals brings, so the crystal may be unstable against one.", "The hull is built from a list of measured and predicted phases of these elements, in the same method. Most of those were relaxed by a learned potential and then loosely by DFT, which in a few left the potential's cell as it was.", "The formation energy is relative to fcc Ca and trigonal Se.", "The gap in r²SCAN+rVV10 is typically 20 to 30% too narrow, by our tests."], "structure": {"cell": {"a": 4.111, "c": 7.138}, "sites": [["Ca", "2a", 0, 0, 0], ["Se", "2c", "1/3", "2/3", 0.25]], "relaxed_in": "r²SCAN+rVV10", "before_relaxation": {"source": "a calculated one from the Alexandria database", "space_group": "P6_3/mmc", "cell": {"a": 4.151, "c": 7.205}, "sites": [["Ca", "2a", 0, 0, 0], ["Se", "2c", "1/3", "2/3", 0.25]]}}, "values": {"formation_energy_eV_per_atom": -2.258, "energy_above_hull_meV_per_atom": 79, "cohesive_energy_eV_per_atom": 4.72, "band_gap_eV": 2.63, "gap_is_direct": false, "least_direct_gap_eV": 2.87, "density_g_per_cm3": 3.78, "volume_Å3_per_atom": 26.11, "magnetic_order": "none", "dimensions_of_bonding": 3, "is_polar": false, "nearest_neighbours_Å": {"Ca–Se": 2.97}, "neighbours": {"Ca": "6 Se at 2.97 Å [CaSe₆ octahedron]", "Se": "6 Ca at 2.97 Å"}, "shortest_distances_of_other_pairs_Å": {"Ca–Ca": 3.57}, "lowest_mixture_of_other_formulas": [{"formula": "Ca6Se5", "space_group": "C2/m", "share_of_atoms": 0.786, "formation_energy_eV_per_atom": -2.075, "structure_is_from": "Alexandria"}, {"formula": "CaSe2", "space_group": "Pa-3", "share_of_atoms": 0.214, "formation_energy_eV_per_atom": -1.46, "structure_is_by_analogy": true}], "energy_above_that_mixture_meV_per_atom": -315}, "measured": ["Measured on CaSe (phase not stated): band gap 3.85 eV (2 K, indirect, X-Γ).", "Measured on CaSe (Fm-3m): band gap 3.85 eV.", "Measured on CaSe (NaCl type, Fm-3m): band gap 3.85 eV (single crystal, 2 K, indirect, X conduction band to Gamma valence band).", "Measured on CaSe (Fm-3m): cohesive energy 185 kcal/mol (six-coordinate structure).", "Measured on CaSe (Fm-3m): cohesive energy 776 kJ/mol, or 4.02 eV per atom (heats of formation).", "Measured on CaSe (Fm-3m): cohesive energy 185 kcal/mol, or 4.01 eV per atom (six-coordinate structure).", "Measured on CaSe (B1, Fm-3m): density 3.77 g/cm³.", "Measured on CaSe (Fm-3m): density 3.82 g/cm³.", "Measured on CaSe (Fm-3m): formation enthalpy -88 kcal/mol (298 K).", "Measured on CaSe (Fm-3m): formation enthalpy -88 kcal/mol, or -1.91 eV/atom (298 K).", "Measured on CaSe (Fm-3m): formation enthalpy -368.4 kJ/mol.", "Measured on CaSe (phase not stated): smallest direct gap 4.9 eV (2 K, at X).", "Measured on CaSe (NaCl structure, Fm-3m): smallest direct gap 4.9 eV (2 K, at X).", "Measured on CaSe (NaCl type, Fm-3m): smallest direct gap 4.9 eV (single crystal, 2 K, direct gap at X point)."], "notes_on_the_results": {"notes": ["Through its 6 Se, Ca shares faces with 2 Ca, edges with 6 Ca, and corners with 12 Ca (Ca–Se–Ca 133°).", "The crystal lies 79 meV per atom above another structure of this formula, a measured one (COD 9008607) in space group Fm-3m. That structure has a formation energy of −2.337 eV per atom and 25.8 Å³ per atom, and is listed with 2 atoms in its primitive cell. On its own mesh of k-points, that structure's gap is 2.5 eV in r²SCAN+rVV10.", "No moments survive from a start with parallel spins.", "The band gap is indirect, from Γ to M. The least direct gap lies at Γ."], "on_the_method": {"known_error": "On compounds with a large volume per atom in our tests, it missed measured formation enthalpies by 0.06 eV per atom and volumes by 1.7% on average. Its competing phases and elements may have used any of our builds. Put on one zero, their energies agreed within 0.13 meV per atom in nine of ten, but about one magnetic run in fifty ended in another state."}}, "run_times": {"relaxation_and_ground_state": ["The learned potential PET-MAD, first guess at the structure, which DFT may not use (4 atoms): 24 s on 4 vCPUs (AMD EPYC).", "r²SCAN+rVV10 single point, 2 runs (4 atoms): 6 s (486 k-points) and 7 s (144 k-points, spin-polarised) on 4 vCPUs (AMD EPYC).", "r²SCAN+rVV10 relaxation (4 atoms, 144 k-points, 5 steps): 7 s on 4 vCPUs (AMD EPYC).", "r²SCAN+rVV10 single point with band energies, 2 runs (4 atoms, 144 k-points): 4 s (bands at 8 k-points) and 6 s (bands at 65 k-points) on 4 vCPUs (AMD EPYC).", "Together these used 3.6 vCPU-minutes."]}}